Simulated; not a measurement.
{"formula": "LaNbRu", "space_group": "P4/nmm", "property": "optical response and colour of a metal", "method": {"name": "r²SCAN", "program": "dft", "known_error": "In our tests on 21 metals, its reflectance near 633 nm missed the measured one by 4 percentage points in the median, but by 19 to 28 in copper, TiN and AuAl₂, and in an earlier test by 38 in VN."}, "notes": ["The spectrum is that of independent particles, without local fields or spin–orbit coupling. The free electrons' damping isn't calculated, but taken as 0.1 eV. The transitions between bands are smeared by 0.1 eV, and their lifetimes, which would smooth peaks and dips, are left out.", "A reflectance is a flat surface's at normal incidence, and the colour is that of its mirror reflection in daylight. They and ε are means over polarisations. The film is free-standing and has that mean ε, and the sunlight is AM1.5G. The sphere is far smaller than the wavelength, and a value for a range is a mean over photon energy. The dip is the lowest clear local minimum from 390 to 750 nm, and its place is only rough.", "r²SCAN misplaces the f levels of La, so the transitions from or to them are unreliable.", "The lowest plasmon is taken as the first energy at which ε₁ rises through zero with an ε₂ under 2, or under 5 if that zero is sharp. The strongest peak of energy loss can lie far higher. Over 8 eV ε₁ often grazes zero, so the plasmon can be many eV wide, and another zero could have counted. Its energy hasn't been tested against measurement."], "structure": {"origin_choice": 2, "cell": {"a": 4.561, "c": 6.667}, "sites": [["La", "2c", 0.25, 0.25, 0.3666], ["Nb", "2a", 0.75, 0.25, 0], ["Ru", "2c", 0.25, 0.25, 0.8185]], "relaxed_in": "r²SCAN", "starting_structure": "a calculated one from the Open Quantum Materials Database"}, "values": {"unscreened_plasma_energy_of_free_electrons_eV": 4.54, "least_unscreened_plasma_energy_over_polarisations_eV": 4.32, "polarisation_of_plasmon_and_onset": "none, as they are those of the mean ε", "lowest_plasmon_eV": 12.19, "interband_onset_eV": null, "reflectance_percent": {"450 nm": 52, "550 nm": 54, "633 nm": 55, "650 nm": 55}, "permittivity_at_633_nm": {"ε1": 5.4, "ε2": 24}, "dip_in_reflectance": {"wavelength_nm": 440, "reflectance_percent": 52}, "interband_ε2": {"0.5 eV": 38, "0.75 eV": 29, "1 eV": 23, "1.25 eV": 25, "1.5 eV": 27, "2 eV": 23, "3 eV": 23, "5 eV": 10}, "colour_CIELAB": {"L*": 78, "a*": 0, "b*": 1, "C*": 1}, "sunlight_absorbed_by_an_opaque_piece_percent": 43, "daylight_through_a_10_nm_film_percent": 18, "width_of_hyperbolic_range_eV": 0.0, "absorption_of_a_small_sphere_in_water_um2_per_um3": {"400 to 700 nm": 11, "700 to 1350 nm": 4.9}, "mean_interband_ε2_from_800_to_2500_nm": 27}, "ground_state": {"method": "r²SCAN", "program": "dft", "energy_above_hull_meV_per_atom": 87, "magnetic_order": "none"}, "notes_on_the_results": {"notes": ["The free electrons' plasma energy is 4.54 eV (4.6 across c and 4.3 along c). The mean ε₁ first rises through zero at 1.02 eV, but with an ε₂ of 24 that is too damped to count as a plasmon. The lowest zero that is sharp, or has little loss, is the plasmon at 12.19 eV.", "The mean ε₂ of the transitions between bands is already over 1 at 0.3 eV, the lowest energy that is looked at, so no onset is given. A clear window, in which it stays under 1 just above the plasmon, is looked for only where the plasmon lies under 5 eV.", "At 633 nm, by axis, ε is 10 + 25i across c and −4.1 + 22i along c. Depending on the polarisation, it reflects 53% across c and 59% along c, a contrast of 6 points.", "The absorption of a small sphere of it in water has no strong, clear peak between 0.5 and 5 eV, but rises to 50 μm² per μm³ by 5 eV. The sphere's plasmon needs ε₁ near −3.5 and a small ε₂.", "From 3.00 eV to 3.55 eV, ε₁ is negative for one polarisation and positive for another, and that is the widest of several such stretches. But to count as hyperbolic it has to be larger in size than ε₂ in both, and no such range is 0.05 eV wide. Within that stretch it comes nearest at 3.29 eV, where ε is −3.7 + 21i across c and 3.3 + 18i along c."]}, "run_times": {"this_property": ["r²SCAN single point with independent-particle optics (6 atoms, 490 k-points, 245-point k-mesh for the optics, 126 bands, k·p interpolation between the k-points): 80 s on 4 vCPUs (Intel Xeon)."]}}